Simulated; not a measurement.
{"material": "amorphous La₄₇Al₂₈Hf₂₅ oxide", "nominal_atomic_percent": {"Al": 10.67, "Hf": 9.52, "La": 17.9, "O": 61.9}, "how_its_cells_were_made": "The learned potential PET-MAD-S 1.6 cooled 6 melts of about 98 atoms (starting temperature 4100 to 4500 K) at 91 to 98 K/ps, with its pressure corrected to DFT's, to 45% of their starting temperature, and then to 300 K in a few ps. VASP, in r²SCAN+rVV10 without spin, then relaxed each glass's atoms and volume at 0 K. Springs kept the hot anions from pairing. So fast a quench leaves more disorder than a real glass has, and the composition may really crystallise or unmix.", "cell": "Number 1 of 6. One cell's values scatter about the glass's.", "atoms_in_the_cell": {"Al": 10, "Hf": 10, "La": 18, "O": 62}, "structure": {"method": "A learned potential's quench, last relaxed in r²SCAN+rVV10 by our DFT code.", "cubic_cell_side_angstrom": 11.353, "positions_angstrom": {"Al": [[3.16, 4.08, 8.32], [6.32, 8.07, 5.24], [7.95, 1.37, 1.81], [2.27, 9.83, 7.28], [8.23, 8.05, 3.49], [0.14, 5.24, 8.02], [1.33, 10.99, 11.35], [4.4, 3.06, 4.6], [4.78, 4.37, 10.7], [7.95, 7.98, 8.18]], "Hf": [[1.41, 7.23, 2.72], [9.04, 2.92, 6.91], [10.71, 9.06, 9.11], [5.1, 9.39, 7.96], [4.46, 2.27, 1.87], [3.52, 9.14, 4.68], [11.25, 6.97, 11.28], [1.88, 4.02, 3.41], [6.05, 5.77, 8.01], [4.31, 10.0, 1.4]], "La": [[1.1, 3.83, 11.17], [5.97, 2.39, 7.65], [1.88, 0.23, 3.25], [2.5, 6.24, 5.99], [8.89, 4.43, 10.2], [9.92, 1.62, 4.19], [9.27, 5.03, 2.55], [10.92, 9.06, 5.51], [7.08, 7.51, 11.33], [10.71, 1.05, 9.28], [3.26, 7.49, 10.6], [9.95, 10.18, 1.56], [9.11, 6.01, 6.02], [7.44, 11.28, 9.87], [3.87, 0.68, 10.08], [5.1, 6.15, 2.63], [6.54, 0.11, 4.51], [1.77, 2.02, 6.38]], "O": [[9.63, 7.98, 10.52], [2.87, 5.88, 3.47], [2.74, 9.88, 0.04], [10.52, 5.21, 0.65], [9.37, 10.58, 8.85], [5.02, 3.88, 3.19], [0.13, 5.53, 9.73], [7.26, 4.43, 6.98], [1.53, 4.18, 7.67], [2.75, 8.9, 2.69], [5.62, 0.1, 8.34], [8.59, 0.57, 0.39], [3.47, 0.62, 1.33], [9.43, 3.93, 5.1], [10.85, 1.93, 6.93], [8.21, 8.48, 1.82], [4.94, 5.78, 0.3], [0.86, 2.37, 4.18], [3.34, 10.16, 8.62], [8.46, 0.19, 3.05], [1.59, 1.07, 10.3], [11.04, 10.78, 4.05], [7.7, 6.48, 9.11], [6.24, 1.43, 2.23], [4.94, 7.45, 8.84], [7.54, 9.22, 4.6], [5.38, 2.06, 5.57], [6.93, 9.15, 8.95], [0.98, 7.99, 9.86], [3.19, 8.42, 6.76], [5.98, 4.32, 9.41], [9.54, 8.15, 7.53], [4.61, 10.4, 3.45], [0.25, 6.4, 6.71], [3.16, 4.64, 9.96], [6.93, 7.36, 6.78], [4.7, 7.51, 4.67], [8.13, 1.47, 5.83], [2.45, 10.75, 5.73], [3.54, 2.37, 8.14], [7.79, 5.53, 0.79], [4.79, 2.72, 11.28], [2.93, 3.86, 5.24], [11.24, 8.07, 1.7], [8.91, 2.78, 2.3], [9.88, 4.57, 7.85], [2.51, 3.41, 1.67], [0.4, 5.32, 3.2], [1.79, 6.49, 0.8], [1.56, 8.06, 4.67], [0.57, 0.16, 1.48], [5.51, 10.66, 11.26], [4.25, 5.06, 7.34], [11.21, 10.36, 10.63], [5.41, 9.58, 6.0], [0.57, 9.88, 7.62], [3.47, 1.88, 3.69], [7.14, 6.74, 4.0], [10.54, 2.89, 10.47], [4.99, 8.17, 1.08], [8.28, 2.21, 8.7], [9.75, 7.47, 4.19]]}}, "density": {"method": "The volume that VASP's r²SCAN+rVV10 gave after the learned potential's quench.", "known_error": "It was 4% from the measured density (root mean square) in 45 oxide glasses and dense films.", "g_per_cm3": 6.29}, "thermal_conductivity": {"method": "Calculated by the harmonic theory of Allen and Feldman, in r²SCAN+rVV10 without spin, by our plane-wave PAW DFT code. That relaxed the cell's atoms again at its volume, to 0.003 eV/Å, and found its force constants by perturbation theory, at 500 eV and Γ. They were interpolated to 4×4×4 wavevectors, with the long-ranged forces of the Born charges. A mode's diffusivity sums its couplings to the others by the heat flux, and we gave that sum's delta function a Gaussian's standard deviation of 1 meV, which is four spacings of the lower half of the modes. The modes have Bose–Einstein statistics, and the structure is frozen at every temperature. Anharmonicity, the long free paths of sound waves, any electrons' heat and a film's interfaces are left out.", "known_error": "It usually reads low, and it failed its check on films. For about 55 bulk oxide glasses at room temperature, it gave a median 0.8 of the measured value, and 0.65 to 1.1 for eight in ten. About a quarter of those were measured as diffusivities, which we multiplied by our own heat capacities. For 19 oxide and nitride films the median was 0.8 too, but that range was 0.5 to 1.6, and it predicted the changes between one laboratory's films no better than assuming none. In–Zn and In–Ga–Zn oxides read 0.45 to 0.75, and no oxide of Hf or Zr could be checked. Other temperatures are nearly unchecked, and the cold values can be much lower still, as Si₃N₄'s was at 100 K.", "at_300_k_w_per_m_k": 0.703, "along_x_y_and_z_at_300_k_w_per_m_k": [0.758, 0.649, 0.702], "by_temperature_w_per_m_k": {"100 K": 0.37, "150 K": 0.5, "200 K": 0.593, "250 K": 0.658, "300 K": 0.703, "400 K": 0.758, "500 K": 0.789, "600 K": 0.807}}, "dielectric_response": {"method": "Perturbation theory in r²SCAN+rVV10 by our DFT code, on a shifted 2×2×2 mesh, with the ions' part from the harmonic modes at Γ. One soft mode can dominate that part in a cell.", "known_error": "These weren't themselves checked against measurements. In 356 oxide cells both constants were a median 2% above those of a method in VASP, whose static constant erred by about 25% against measured oxides. That one was 1.6 to 1.8 times too high for five of nine films with much La or Zr, and only 0.4 to 0.6 of the four highest measured constants, those of Nb₂O₅, SrTa₂O₆, LaLuO₃ and a bismuth borate.", "electronic_dielectric_constant": 3.84, "static_dielectric_constant": 19.9, "mean_born_charges_e": {"Al": 2.68, "Hf": 4.67, "La": 4.1, "O": -2.38}}, "run_times": ["r²SCAN+rVV10 relaxation, perturbation theory with a field and Allen–Feldman sums in our DFT code (100 atoms): 699 s on 16 vCPUs (AMD EPYC)."]}